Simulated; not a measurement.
{"title": "Diffusion of Fe through Nb₄N₃, by Nb vacancies", "series": ["Fe in conducting nitrides, on a metal's site", "Guests in Nb₄N₃, on the Nb site"], "method": "Plane-wave PAW DFT in our DFT code, in a neutral periodic cell of the ideal crystal, of fixed size, at 0 K, with no zero-point energy or spin–orbit coupling. The learned potential PET-OMat-S 1.0 proposed starting structures, and gives none of the values. r²SCAN relaxed them with quicker settings: a 2×2×2 k-mesh, a smearing of 0.2 eV, coarser grids, larger cores for a host's late metals, and plane waves that fade out around 390 eV. r²SCAN's energies are single points at those structures, on a 6×6×6 mesh (interpolated from a coarser one) with that cutoff at 510 eV and a search for lower electronic and magnetic states, and are extrapolated from a smearing of 0.1 eV to none. PBEsol, RPBE and optB86b-vdW gave single points on the coarse mesh, with spin only where r²SCAN has moments and with those structures stretched to each one's own lattice, and take r²SCAN's correction for the mesh.", "search": "The potential found 22 forms and tried 105 paths between them. r²SCAN then made 19 relaxations, screened the saddles that could matter by single points, and made 17 climbing-image elastic bands, from bent starts. No saddle's vibrations were calculated. The search allows one vacancy, within 5.5 Å of the guest, and at most one host atom on a wrong site, so it leaves out clusters of vacancies. This is diffusion through the perfect lattice, while in a real film grain boundaries are often much faster.", "definitions": "The migration barrier is the highest saddle of the lowest path found on which the guest can travel without end, over the defect's lowest form. The pair has to travel as a whole, so the vacancy must also get round the guest, or leave it and come back. A binding energy is positive where the two attract. The activation energies are the highest saddle over the lone guest on its site, with and without the cost of making the vacancy, and hold at low temperature while few guests are paired. But where a vacancy costs less than the binding energy, most guests on these sites are paired in equilibrium, so the one with equilibrium vacancies counts from the pair, and equals the migration barrier. Clusters aren't allowed for. A guest that prefers another sort of site has to pay that difference too. A removed host atom goes to a reservoir at either of two limits. Each is where the host meets that pure element (body-centred cubic Nb; N₂ gas) or, if that comes first, where the other element's vacancies cost nothing. Each method has its own limits, which are named as in r²SCAN. These are outer bounds, which ignore antisites, the host's other compounds and any that the guest would form. A relaxation volume is by how much the defect would swell the crystal at a fixed shape (which the bulk modulus also assumes), and directions are on the conventional cell's three axes.", "known_errors": "Against measurements, the main method's activation energies with equilibrium vacancies, taken at a pure element's chemical potential or midway between the two and not at these records' narrower limits, were 51% off on average (2.25 eV, and at worst 101% too high, for Mo in MoSi₂) for 10 cases in TiC, ZrC, NbC, NiAl, MoSi₂, TiSi₂, CoSi₂ and TiN, and 9 were too high. That misses our mark for the values. The other functionals erred alike. The cell's size and the search's limits explain a part. The rest, which wasn't tested, is probably that real samples are off stoichiometry, and diffuse by clusters of defects or along boundaries. So diffusion in a real film may be many decades faster. The barrier wasn't checked apart from the other terms. In tests, a final mesh 1.6 times as dense moved 9 barriers by 0.01 eV on average (0.4% of their size, and 0.03 eV at most), and 21 vacancies' formation energies by 0.03 eV on average (1.4% of their size, and 0.13 eV at most). Cells of twice the size moved 14 barriers by 0.09 eV on average (3.0% of their size, and 0.39 eV at most), and 12 vacancies' formation energies by 0.07 eV on average (2.3% of their size, and 0.29 eV at most). VASP in our DFT code's place moved 7 barriers by 0.01 eV on average (0.3% of their size, and 0.02 eV at most), and 4 vacancies' formation energies by 0.01 eV on average (0.3% of their size, and 0.02 eV at most). The search can miss a lower path or form. Of 53 routes that a test searched again, twice as hard and with other potentials, 4 ended with a saddle or a resting form over 0.1 eV lower, and 2 with one that much higher, by up to 23% of the barrier. Binding energies are less sure in proportion. The denser mesh moved 7 of them by 0.03 eV on average (9% of their size, and 0.06 eV at most), and the larger cells moved 10 by 0.04 eV (10%, and 0.14 eV at most).", "host": {"name": "Nb₄N₃", "structure": "Nb₄N₃ type, which is rock salt with ordered vacancies on a quarter of the nitrogen sites", "space_group": "I4/mmm (139)", "r²SCAN lattice constants, Å": [4.396, 4.396, 8.615], "r²SCAN bulk modulus, GPa": 299, "supercell": "112 sites, at least 12.31 Å from their images", "formation energy, eV per atom": {"r²SCAN": -1.13, "PBEsol": -1.17, "RPBE": -0.84, "optB86b-vdW": -1.16}, "r²SCAN mean Bader charges, e": {"Nb": 1.36, "N": -1.82}, "r²SCAN chemical potentials, in eV from the pure elements'": {"Nb-rich (where N vacancies cost nothing)": {"Nb": -0.1, "N": -2.51}, "N-rich (where Nb vacancies cost nothing)": {"Nb": -1.73, "N": -0.34}}}, "values": {"migration barrier, eV": {"r²SCAN": 3.44, "PBEsol": 3.16, "RPBE": 3.07, "optB86b-vdW": 3.1}, "vacancy's formation energy, eV": {"against pure Nb": {"r²SCAN": 1.73, "PBEsol": 2.21, "RPBE": 1.45, "optB86b-vdW": 2.07}, "Nb-rich (where N vacancies cost nothing)": {"r²SCAN": 1.63, "PBEsol": 2.2, "RPBE": 1.37, "optB86b-vdW": 2.05}, "N-rich (where Nb vacancies cost nothing)": {"r²SCAN": 0.0, "PBEsol": 0.16, "RPBE": 0.0, "optB86b-vdW": 0.04}}, "activation energy with equilibrium vacancies, eV": {"Nb-rich (where N vacancies cost nothing)": {"r²SCAN": 4.97, "PBEsol": 5.35, "RPBE": 4.39, "optB86b-vdW": 5.12}, "N-rich (where Nb vacancies cost nothing)": {"r²SCAN": 3.44, "PBEsol": 3.32, "RPBE": 3.07, "optB86b-vdW": 3.11}}, "binding energy of the lowest pair, eV": {"r²SCAN": 0.1, "PBEsol": 0.01, "RPBE": 0.05, "optB86b-vdW": 0.03}, "activation energy at a fixed concentration of vacancies, eV": {"r²SCAN": 3.34, "PBEsol": 3.15, "RPBE": 3.02, "optB86b-vdW": 3.07}, "the path's highest hop that moves the guest": {"note": "Only converged hops that the travel needs count here, and not any that merely lead to its start, so the printed path can have a higher one.", "in which": "the guest moves 2.83 Å", "its top over the lowest pair, eV": {"r²SCAN": 1.3, "PBEsol": 1.18, "RPBE": 1.08, "optB86b-vdW": 1.19}}, "directions": "That barrier is for travel within the (0 0 1) plane or any equivalent. A vacancy that goes further than 5.5 Å from the guest wasn't tried, and might open more directions at that barrier.", "migration barrier in all three dimensions (an upper bound), eV": {"r²SCAN": 3.73, "PBEsol": 3.19, "RPBE": 3.1, "optB86b-vdW": 3.17}, "agreement": "r²SCAN, PBEsol, RPBE and optB86b-vdW put the migration barrier from 3.07 to 3.44 eV, a spread of 11% of r²SCAN's value."}, "rates": {"about": "Each is log₁₀ of a rate in s⁻¹, as ν exp(−E/kT) with that functional's energy. ν is 4.2 THz, the frequency in a sine-shaped well of the limiting hop's r²SCAN height, length and mass. That leaves out the entropy and the number of equivalent hops, which can add two or more decades, and an error of 0.1 eV is 0.75 decades at 400 °C.", "one pair's passages over the highest saddle": {"100 °C": {"r²SCAN": -33.8, "PBEsol": -30.0, "RPBE": -28.8, "optB86b-vdW": -29.2}, "400 °C": {"r²SCAN": -13.1, "PBEsol": -11.0, "RPBE": -10.3, "optB86b-vdW": -10.6}, "800 °C": {"r²SCAN": -3.5, "PBEsol": -2.2, "RPBE": -1.8, "optB86b-vdW": -1.9}}}, "the lowest form, in r²SCAN": {"form": "The guest is on a site of Nb, 0.39 Å from its centre. Empty site: Nb (3.8 Å from the guest).", "guest's nearest atoms' distances, Å": {"N": [2.22, 2.22, 2.22, 2.22, 2.65], "Nb": [2.82, 2.82, 2.82, 2.82]}, "guest's Bader charge, e": 0.59, "guest's Bader volume, Å³": 12.0, "guest's moment, μB": 3.11, "relaxation volume, Å³": -5.3, "atoms around the guest (x y z from it, Å)": "N -2.17 0.00 0.47; N 0.00 2.17 0.47; N 0.00 -2.17 0.47; N 2.17 0.00 0.47; N 0.00 0.00 2.65; Nb 0.00 -2.26 -1.69; Nb -2.26 0.00 -1.69; Nb 2.26 0.00 -1.69; Nb 0.00 2.26 -1.69; Nb -2.17 -2.17 0.56; Nb -2.17 2.17 0.56; Nb 2.17 -2.17 0.56; Nb 2.17 2.17 0.56; Nb -2.17 0.00 2.61; Nb 0.00 -2.17 2.61; Nb 0.00 2.17 2.61; Nb 2.17 0.00 2.61"}, "the highest saddle, in r²SCAN": {"on a hop in which": "an atom of Nb moves 2.96 Å", "that atom's nearest atoms' distances, Å": {"N": [2.0, 2.15, 2.5], "Nb": [2.54]}, "guest's nearest atoms' distances, Å": {"N": [2.18, 2.2, 2.23, 2.3, 2.53], "Nb": [2.79, 2.79, 2.8, 2.8]}, "guest's Bader charge, e": 0.68, "guest's Bader volume, Å³": 11.0, "guest's moment, μB": 3.04, "relaxation volume, Å³": -3.8, "atoms around the guest (x y z from it, Å)": "N -2.14 0.04 0.42; N 0.02 -2.16 0.41; N 2.17 0.12 0.48; N -0.16 2.27 0.35; N 0.10 0.07 2.53; Nb -2.19 0.04 -1.73; Nb 2.20 0.08 -1.71; Nb 0.02 -2.18 -1.75; Nb 1.45 1.89 1.48; Nb 0.05 2.23 -1.79; Nb -2.16 -2.14 0.48; Nb 2.20 -2.13 0.46; Nb -2.23 2.21 0.40; Nb -2.07 0.00 2.54; Nb 0.03 -2.15 2.55"}, "path": {"about": "Energies here are r²SCAN's with the quicker settings, over form A, which is the lowest with the final ones. These hops can be repeated without end, and each round advances the guest by 2.2 Å along [0 1 0] on average.", "forms": {"A": {"energy, eV": 0.0, "form": "The guest is on a site of Nb, 0.39 Å from its centre. Empty site: Nb (3.8 Å from the guest)."}, "B": {"energy, eV": 0.32, "form": "The guest is on a site of Nb, 0.19 Å from its centre. Empty site: Nb (2.9 Å from the guest)."}, "C": {"energy, eV": 1.1, "form": "The guest is on a site of Nb, 0.16 Å from its centre. Empty site: Nb (3.2 Å from the guest)."}, "D": {"energy, eV": 0.36, "form": "The guest is on a site of Nb, 0.25 Å from its centre. Empty site: Nb (3.0 Å from the guest)."}}, "hops": [{"from": "B", "to": "C", "in which": "the guest moves 3.02 Å", "top, eV": 2.15}, {"from": "C", "to": "D", "in which": "an atom of Nb moves 2.96 Å", "top, eV": 3.41}, {"from": "D", "to": "D", "in which": "the guest moves 2.83 Å", "top, eV": 1.29}, {"from": "D", "to": "C", "in which": "an atom of Nb moves 2.96 Å", "top, eV": 3.41}, {"from": "C", "to": "B", "in which": "the guest moves 3.02 Å", "top, eV": 2.15}]}, "run_times": ["r²SCAN relaxation of the perfect supercell, in our DFT code (112 atoms): 61 s on 16 vCPUs (AMD EPYC).", "r²SCAN single points at the full cutoff, on the fine mesh with a search for lower electronic states, and on the coarse mesh, in our DFT code, 2 runs (111 to 112 atoms): 877 to 1,091 s each on 16 vCPUs (AMD EPYC).", "single points in PBEsol, RPBE, optB86b-vdW, in our DFT code, 2 runs (111 to 112 atoms): 123 to 143 s each on 8 vCPUs (AMD EPYC).", "relaxations of a reference crystal or molecule in each functional, in our DFT code, 8 runs (1 to 7 atoms): 7 to 106 s each on 8 vCPUs (AMD EPYC).", "a search for forms and paths with the learned potential PET-OMat-S 1.0, which only proposes structures (111 atoms): 923 s on 8 vCPUs (AMD EPYC).", "a stretch of the search for the lowest path, which is many r²SCAN relaxations and elastic bands, in our DFT code (111 atoms): 885 s on one H100.", "r²SCAN single points at the full cutoff, on the fine mesh with a search for lower electronic states, and on the coarse mesh, in our DFT code, 9 runs (111 to 112 atoms): 28 to 58 s each on one H100.", "single points in PBEsol, RPBE, optB86b-vdW, in our DFT code, 2 runs (111 to 112 atoms): 24 to 195 s each on one H100.", "a search for single sites' forms with the learned potential PET-OMat-S 1.0, which only proposes structures, 2 runs (111 to 112 atoms): 189 to 933 s each on 4 vCPUs (AMD EPYC).", "r²SCAN relaxations of one site, in our DFT code, 2 runs (111 to 112 atoms): 590 to 611 s each on 8 vCPUs (AMD EPYC, AMD EPYC 9755)."]}